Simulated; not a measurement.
{"formula": "Ag3CdF7", "space_group": "Cm", "property": "magnetic ground state among collinear orders", "method": {"name": "r²SCAN", "program": "dft", "known_error": "On oxides and halides that come out as metals without a U in our tests, it told rightly whether a magnet has a net moment or is an antiferromagnet in 25 of 44, and gave moments to 32 of 38 that have no magnetic order. Its competing phases and elements may have used any of our builds. Put on one zero, their energies agreed within 0.13 meV per atom in nine of ten, but about one magnetic run in fifty ended in another state."}, "notes": ["The moments are spins alone, and a site's is that within a sphere whose radius is about 0.4 of its atom's shortest bond.", "A label such as Ag1 counts that element's sites, in the structure's order.", "Without a U, r²SCAN can turn an insulating oxide or halide with moments into a metal.", "r²SCAN can give a metal moments that are too large, or that the real one lacks, and can choose the wrong order."], "caution": "Some of these results are doubtful; see the notes after them.", "values": {"magnetic_order": "ferromagnetic", "kind_of_order_is_decided_in_this_method": false, "net_moment_μB_per_formula_unit": 2.0, "magnetisation_T": 0.15, "site_moments_μB": {"Ag1": 0.24, "Ag2": 0.48, "F1": 0.14, "F2": 0.14, "F3": 0.05, "F4": 0.11, "F5": 0.1}, "spin_polarisation_at_fermi_level_percent": -100, "whole_band_gap_of_the_insulating_spin_eV": 2.54, "list_of_orders": [{"order": "parallel spins", "energy_meV_per_magnetic_atom": 0}, {"order": "spins opposed in none of the Ag2–Ag2 pairs at 3.75 Å, none of the Ag1–Ag2 pairs at 3.77 Å and all at 3.85 Å", "energy_meV_per_magnetic_atom": 2.7}, {"order": "spins opposed in none of the Ag2–Ag2 pairs at 3.75 Å, all of the Ag1–Ag2 pairs at 3.77 Å and none at 3.85 Å", "energy_meV_per_magnetic_atom": 3.9}]}, "structure": {"cell": {"a": 7.925, "b": 7.632, "c": 6.435, "beta": 125.17}, "sites": [["Ag", "2a", 0, 0, 0], ["Ag", "4b", 0.0049, 0.2454, 0.5118], ["Cd", "2a", 0.4923, 0, 0.0352], ["F", "2a", 0.1325, 0, 0.7478], ["F", "2a", 0.3941, 0, 0.3221], ["F", "2a", 0.8166, 0, 0.1649], ["F", "4b", 0.1081, 0.2521, 0.2755], ["F", "4b", 0.4232, 0.2279, 0.7694]], "relaxed_in": "r²SCAN", "starting_structure": "a calculated one from the Alexandria database"}, "ground_state": {"method": "r²SCAN", "program": "dft", "energy_above_hull_meV_per_atom": 53}, "notes_on_the_results": {"notes": ["By their coarse meshes of k-points, the list's energies can be several meV off.", "The polarisation is averaged over about 0.1 eV, and is negative since it favours the minority spin.", "The magnetic order is undecided, since the lowest states are too close to rank with confidence. One of them has opposed spins and no net moment, and the values are for another.", "This is the lowest state found from ten collinear starts. The list's distances and energies, per magnetic atom, are from rougher runs with fewer k-points, on the structure relaxed from parallel spins. With the full k-points, and relaxed only where that promised a gain, the best other state lies 2.8 meV per magnetic atom higher. The list leaves out further states, from +4.7 up. The atoms that count as magnetic here are 2/3 of the Ag.", "It is a half-metal, with its gap in the majority spin."]}}